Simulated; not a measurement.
{"formula": "In2O3", "space_group": "Ia-3", "property": "point defect", "of": {"defect": "interstitial Cl"}, "method": {"name": "DD-RSH-CAM supercell at one k-point, with the atoms relaxed from where r²SCAN left them after a search in PBEsol, and corrected for its size, with r²SCAN's changes of energy in a larger supercell of 160 atoms", "program": "VASP 6.6.1, with our DFT code for the band gap and the permittivities, and pydefect 0.10.1 for the correction", "known_error": "This sort of defect wasn't checked systematically, but donors' levels deeper than 0.1 eV were 0.4 eV from measured ones on average, and anion vacancies' 0.2 eV; those tests had no larger supercell and no relaxation in the hybrid. This method failed a later check on impurities of many sorts, though it would have passed without the cases in Ge. It missed 6 of 24 measured levels, and we allowed at most a fifth. With each missed one put at a band edge, it was off by 19% of the gap on average, and a guess of mid-gap by 28%. That leaves out 82 more, which it hadn't settled or hadn't been run for. Of the 17 in hosts other than Ge it missed 3, and was off by 14%, against that guess's 25%."}, "notes": ["The search stops at a charge of +3, though the defect has more electrons to lose. So a level may be missing where the Fermi level is low.", "Each charge's spin was chosen at a k-point that splits degenerate levels, and in PBEsol unless another came close there, so a higher one may be the true one. Only its likeliest places were calculated, so a lower one may have been missed. Only the nearest neighbours are listed, so longer bonds may be left out.", "The remaining notes are on the crystal's structure and ground state.", "The gap of an oxide of Zn, Cd, In or tetravalent Sn in r²SCAN is often half the real one."], "caution": "Some of these results are doubtful; see the notes after them.", "structure": {"cell": {"a": 10.158}, "sites": [["In", "8a", 0, 0, 0], ["In", "24d", 0.2839, 0, 0.25], ["O", "48e", 0.0954, 0.1402, 0.6321]], "relaxed_in": "r²SCAN", "starting_structure": "a measured one from the Crystallography Open Database"}, "values": {"host_band_gap_eV": 3.7, "stable_charges": [3, 1, 0, -1], "further_charges_may_be_stable": true, "transition_levels": [{"charges": "+3/+1", "above_valence_band_eV": 1.53, "below_conduction_band_eV": 2.17}, {"charges": "+1/0", "above_valence_band_eV": 2.43, "below_conduction_band_eV": 1.26}, {"charges": "0/-1", "above_valence_band_eV": 2.6, "below_conduction_band_eV": 1.1}], "capture_of_a_carrier": {"charge_before": -1, "captures": "hole", "zero_phonon_line_eV": 2.6, "relaxation_energy_eV": 1.25, "mean_phonon_energy_meV": 42, "huang_rhys_factor": 30.2, "classical_barrier_to_nonradiative_capture_eV": 0.36, "emission_peak_if_radiative_eV": 1.35, "emission_width_at_300_K_eV": 0.66}}, "ground_state": {"method": "r²SCAN", "program": "our DFT code", "energy_above_hull_meV_per_atom": 0, "magnetic_order": "none"}, "notes_on_the_results": {"notes": ["Charges from +3 to −1 were calculated, in a supercell of 80 atoms whose images lie 10.2 Å apart. There, at one mean-value k-point, away from Γ, VASP relaxed 20 defect structures with PBEsol, and then, with r²SCAN, the best at each charge that the defect held. A relaxation stops, often at its first step in the second functional, once it is predicted to gain under 4 meV more in the first or 8 meV in the second, and that gain is counted. One that runs out of steps may have up to 50 meV left. The size correction (after Kumagai and Oba) uses a static permittivity of 10.5.", "VASP then relaxed the perfect cell and five of the defect's structures in DD-RSH-CAM, on the same lattice. The perfect cell's atoms moved by up to 0.02 Å, which gained 0.05 eV, and the defect's structures were given the same moves beforehand. The valence-band top is the perfect cell's highest level, moved by r²SCAN's step from its k-point to the true top. The gap of 3.70 eV is DD-RSH-CAM's by our DFT code on r²SCAN's structure, plus the 0.01 eV by which relaxing widened it at the cell's k-point. DD-RSH-CAM's share of exact exchange falls from 100% at short range to 23% at long range, which is the inverse of the crystal's electronic permittivity, and is half way between at 0.3 Å.", "With r²SCAN, VASP also relaxed the states that are stable or nearly so in a larger supercell, of 160 atoms whose images lie 14.4 Å apart, and corrected them likewise. That changed their energies by +0.03 eV at +3, +0.05 eV at +2, −0.03 eV at +1, −0.07 eV at 0 and −0.18 eV at −1. DD-RSH-CAM wasn't run in that cell, and its energies at those charges are given the same changes. A still larger cell might move a level by up to as much again, either way.", "As the Fermi level rises through the gap, the defect's charge goes from +3 to +1, then 0, then −1. (+3/+1) lies 1.53 eV above the valence-band top and 2.17 eV below the conduction-band bottom. It takes more than one electron at once (negative U), and there the charge +2 lies 0.25 eV higher. (+1/0) lies 2.43 eV above the valence-band top and 1.26 eV below the conduction-band bottom. (0/−1) lies 2.60 eV above the valence-band top and 1.10 eV below the conduction-band bottom.", "Counting from the valence-band top, the study from r²SCAN's energies, in HSE06's gap of 2.6 eV, has (+3/+1) at 0.48 eV; (+1/0) at 1.72 eV; (0/−1) at 1.81 eV. That puts (+3/+1) 2.11 eV, (+1/0) 0.88 eV and (0/−1) 0.79 eV below HSE06's conduction-band bottom.", "At a charge of −1, it has 3 In at 2.44 Å and 6 O at 2.59 to 2.92 Å. At a charge of 0, with one unpaired electron and 75% of the atoms' spin on one O, it has 5 O at 2.34 to 2.84 Å and 3 In at 2.36 to 2.68 Å, and one O atom has moved 0.9 Å away from it. At a charge of +1, it has 1 O at 1.65 Å. At a charge of +3, it has 2 O at 1.54 Å, and one In atom has moved 1.5 Å away from it.", "The defect's own relaxation in DD-RSH-CAM gained 1.17 eV at +3, 0.63 eV at +2, 0.23 eV at +1, 0.11 eV at 0 and 0.04 eV at −1.", "At a charge of −1 the defect can capture a hole from the valence-band top, which frees 2.60 eV. The atoms then move, by 6.2 amu^½ Å in mass-weighted distance, and give 1.25 eV to phonons, so the emission peaks at 1.35 eV. Of that relaxation, 0.25 eV is the correction for the cell's size, mostly for the ions' polarisation beyond it. The motion and its forces are only those within the cell. By the forces that set off that motion, the phonons' mean energy is 42 meV, and so the Huang–Rhys factor is 30. That makes the band 0.54 eV wide at half its height in the cold, and 0.66 eV at 300 K. The two states' parabolas cross 0.36 eV up, which is the classical barrier to capture without light. Any error in DD-RSH-CAM's gap passes into these energies. Stiff modes rule the phonons' mean energy, so the Huang–Rhys factor is a lower bound. This hybrid's light wasn't checked against measurement.", "The charge 0 is stable by only 0.08 eV, which is within this method's error, so it may not be stable at all. In the study in r²SCAN, the last hole at a charge of +3 is bound hardly more deeply, if at all, than one that traps itself in the perfect crystal, which gains 0.34 eV with its self-interaction avoided. So it may belong or pass to the host, and that charge may not be stable. In our tests on nine oxides of Zn, Cd or main-group metals, DD-RSH-CAM's gap was always wider than the measured one, by 0.7 eV on average. So this gap may be too wide, and levels may lie nearer one edge or both than is given.", "The functionals r²SCAN, HSE06 and DD-RSH-CAM agree that this defect can turn positive (a donor level) or negative (an acceptor level), but not on its charges: in r²SCAN and DD-RSH-CAM it is stable at a charge of +3, +1, 0 and −1; in HSE06 at +3, +1 and −1. A level counts here however deep it is, and needn't dope the crystal. Further charges may be stable in each. Of the levels that can be compared, (+3/+1) differs most: r²SCAN, HSE06 and DD-RSH-CAM put it 18%, 18% and 41% of the way up their gaps, and differ by 23% of the gap. These results aren't independent: each hybrid starts from r²SCAN's structures and spins and tries no other charge, and r²SCAN takes HSE06's band edges.", "Across a series of dopants between the atoms in this crystal, r²SCAN and HSE06 agree on the trend of the levels that both give as values. Among 5 dopants, 11 pairs of those levels have the same charges and lie at least 5% of the gap apart in some functional, and both put 11 of these pairs in the same order. That leaves out any level that one of them doesn't settle, on which they may agree less. On whether a dopant can turn positive, negative, both or neither anywhere in the gap, they agree for 7 of the 7 whose stable charges both give. DD-RSH-CAM has too few of those levels to be compared."]}, "run_times": {"this_property": ["Our DFT code, r²SCAN DFPT permittivity and Born charges with their ground state (40 atoms, 3×3×3 k-mesh, further k-points of its own for the field's response): 66 s on 16 vCPUs (AMD EPYC).", "Our DFT code, RPA@r²SCAN dielectric matrix at one q-point with its ground state (40 atoms, 1 k-point, 2,186 empty bands, 100 eV screening cutoff): 75 s on 16 vCPUs (AMD EPYC).", "Our DFT code, DD-RSH-CAM single point (40 atoms, 3×3×3 k-mesh): 2.2 min on 16 vCPUs (AMD EPYC).", "Our DFT code, DD-RSH-CAM's screened stand-in single point with band energies (40 atoms, 3×3×3 k-mesh, bands at 4 k-points): 3.5 min on 32 vCPUs (AMD EPYC).", "Our DFT code, r²SCAN single point (40 atoms, 3×3×3 k-mesh): 7 s on 4 vCPUs (AMD EPYC).", "Our DFT code, HSE06 single point with band energies (40 atoms, 3×3×3 k-mesh, bands at 4 k-points): 1.7 min on 32 vCPUs (AMD EPYC).", "Our DFT code, r²SCAN single point with band energies (40 atoms, 32 k-points, bands at 4 k-points): 18 s on 4 vCPUs (AMD EPYC).", "Our DFT code, r²SCAN DFPT Γ-point phonons, permittivity and Born charges with their ground state (40 atoms, 3×3×3 k-mesh, further k-points of its own for the field's response): 2.6 min on 16 vCPUs (AMD EPYC).", "pydefect, finite-size charge corrections, 31 runs: 2 to 4 s each on 4 vCPUs (AMD EPYC), summing to 1.9 min.", "Its runs, timed or not, include those on the perfect crystal, and the semilocal search for the defect's structures."]}}